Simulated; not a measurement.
{"formula": "BaCu2S3", "space_group": "Immm", "property": "optical response and colour of a metal", "method": {"name": "r²SCAN", "program": "dft", "known_error": "In our tests on 21 metals, its reflectance near 633 nm missed the measured one by 4 percentage points in the median, but by 19 to 28 in copper, TiN and AuAl₂, and in an earlier test by 38 in VN."}, "notes": ["The spectrum is that of independent particles, without local fields or spin–orbit coupling. The free electrons' damping isn't calculated, but taken as 0.1 eV. The transitions between bands are smeared by 0.1 eV, and their lifetimes, which would smooth peaks and dips, are left out.", "A reflectance is a flat surface's at normal incidence, and the colour is that of its mirror reflection in daylight. They and ε are means over polarisations. The film is free-standing and has that mean ε, and the sunlight is AM1.5G. The sphere is far smaller than the wavelength, and a value for a range is a mean over photon energy. The dip is the lowest clear local minimum from 390 to 750 nm, and its place is only rough.", "r²SCAN puts the filled d bands of Cu too high, so any transitions from them begin too low, in a true metal by some tenths of an eV.", "The lowest plasmon is taken as the first energy at which ε₁ rises through zero with an ε₂ under 2, or under 5 if that zero is sharp. The strongest peak of energy loss can lie far higher."], "structure": {"cell": {"a": 4.16, "b": 4.783, "c": 12.2}, "sites": [["Ba", "2a", 0, 0, 0], ["Cu", "4i", 0, 0, 0.3088], ["S", "2c", 0.5, 0.5, 0], ["S", "4j", 0.5, 0, 0.2235]], "relaxed_in": "r²SCAN", "starting_structure": "a calculated one from the Alexandria database"}, "values": {"unscreened_plasma_energy_of_free_electrons_eV": 3.87, "least_unscreened_plasma_energy_over_polarisations_eV": 2.06, "polarisation_of_plasmon_and_onset": "along b", "lowest_plasmon_eV": 2.58, "interband_onset_eV": null, "width_of_clear_window_above_plasmon_eV": 0.0, "reflectance_percent": {"450 nm": 15, "550 nm": 36, "633 nm": 36, "650 nm": 35}, "permittivity_at_633_nm": {"ε1": 0.23, "ε2": 3.4}, "dip_in_reflectance": {"wavelength_nm": 430, "reflectance_percent": 14}, "interband_ε2": {"0.5 eV": 21, "0.75 eV": 10, "1 eV": 7.3, "1.25 eV": 4.3, "1.5 eV": 3.7, "2 eV": 3.2, "3 eV": 1.8, "5 eV": 7.0}, "colour_CIELAB": {"L*": 65, "a*": -5, "b*": 32, "C*": 32}, "sunlight_absorbed_by_an_opaque_piece_percent": 59, "daylight_through_a_10_nm_film_percent": 75, "width_of_hyperbolic_range_eV": 0.69, "absorption_of_a_small_sphere_in_water_um2_per_um3": {"400 to 700 nm": 24, "700 to 1350 nm": 13}, "mean_interband_ε2_from_800_to_2500_nm": 8.3}, "ground_state": {"method": "r²SCAN", "program": "dft", "energy_above_hull_meV_per_atom": 54, "magnetic_order": "none"}, "notes_on_the_results": {"notes": ["The free electrons' plasma energy is 3.87 eV (2.8 along a, 5.7 along b and 2.1 along c). The plasmon is given for light polarised along b, where the crystal conducts best. With the transitions between bands, the lowest plasmon lies at 2.58 eV, where that polarisation's ε₁ rises through zero and ε₂, with the free electrons' part, is 1.4. By axis, the lowest plasmons are: none under 8 eV (a zero at 1.50 eV is too damped) along a, 2.58 eV along b and none under 8 eV (a zero at 1.02 eV is too damped) along c.", "Up to 8 eV, the mean ε₂ of the transitions between bands has a local peak of 7.5 at 4.8 eV. For light polarised along b, the ε₂ of the transitions between bands is already over 1 at 0.3 eV, the lowest energy that is looked at, so no onset is given. But it falls under 1 higher up. Counting only energies below 5 eV, it stays there longest from 2.29 eV, and that stretch ends at 2.51 eV. It is over 1 at the plasmon, so no clear window, in which it would stay under 1, opens there.", "At 633 nm, by axis, ε is 3.9 + 3.5i along a, −6.9 + 3.8i along b and 3.8 + 2.8i along c. Depending on the polarisation, it reflects 19% along a, 73% along b and 16% along c, a contrast of 57 points.", "Between 0.5 and 5 eV, a small sphere of it in water absorbs with its most prominent peak at 2.28 eV, where its cross-section for each volume is 70 μm² per μm³ and ε is −3.3 + 1.3i for the polarisation that absorbs most. The sphere's plasmon needs ε₁ near −3.5 and a small ε₂.", "From 1.77 eV to 2.46 eV the crystal is hyperbolic: ε₁ is negative for one polarisation and positive for another, and in both larger in size than ε₂. The loss matters least at 2.39 eV, where ε is 3.2 + 3.5i along a, −1.9 + 1.0i along b and 3.4 + 1.9i along c. Its lower end is set by the positive ε₁, and just beyond it ε is 2.7 + 2.7i along a. Its upper end is set by the negative ε₁, and just beyond it ε is −0.99 + 1.1i along b.", "The remaining notes are on the crystal's structure and ground state.", "The crystal's relaxation began in space group Pmmn with 12 atoms in the primitive cell, and ended within 0.03 Å of the higher symmetry of space group Immm."]}, "run_times": {"this_property": ["r²SCAN single point with independent-particle optics (6 atoms, 480 k-points, 240-point k-mesh for the optics, 75 bands, k·p interpolation between the k-points): 54 s on 4 vCPUs (AMD EPYC)."]}}